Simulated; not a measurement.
{"material": "GaN with Ca on 16.7% of the cation sites and Sn on 16.7% of the cation sites, stress-free", "series": ["GaN with 8 Ca on cation sites and 8 X on cation sites, in a cell of 48 formula units, stress-free: the element X changes", "GaN with 8 X on cation sites and 8 Sn on cation sites, in a cell of 48 formula units, stress-free: the element X changes", "GaN with n Ca on cation sites and n Sn on cation sites, in a cell of 48 formula units, stress-free: the number n changes"], "method": "Plane-wave PAW DFT in our DFT code, with static nuclei, in a neutral periodic cell of 48 formula units, Ga32Ca8Sn8N48. Structures were searched with the learned potential PET-MAD, which also proposed the steps, and relaxed on r²SCAN+rVV10's forces at the k-point (¼, ¼, ¼). Values in r²SCAN, PBEsol and LDA are each relaxed again in that functional, on its own lattice, and HSE06's are single points on the r²SCAN+rVV10 structures. Energies, gaps and charges are taken on four k-points that include Γ, after a search for lower electronic states, which also tries spin in the main method, and in the others if the gap is narrow. A gap is between the last filled and the first empty level there, a defect's included. The smooth cutoff is centred at 570 eV, or 510 eV in HSE06. The cell's size and c/a are free, and it keeps its hexagonal or cubic shape. The cations are in one fixed quasi-random arrangement. Coordinations are Hoppe's effective ones, with their weighted bond lengths. The layered structure is the wurtzite's own cell, relaxed with each column's mean buckling held at zero, so it needn't be a minimum. Rock salt and zinc blende have a quasi-random arrangement of their own. Two cells' levels are lined up by the mean electrostatic potential at their N atoms. There is no vibrational, surface or interface energy.", "known_errors": ["The checks against measurements give mean differences, for r²SCAN+rVV10 unless another method is named. Our marks were set beforehand. A value's is in brackets, and changes between compositions or stresses have to be within 50% of their size, with 80% going the right way.", "The lattice constant a, against AlScN and GaScN films: 0.8% off on 13 values (mark 1%); the changes are 31% off; 9 of 9 go the right way. This met our marks.", "The ratio c/a, against AlScN, AlBN, GaScN and ZnMgO films: 0.9% off on 20 values (mark 1.5%); the changes are 33% off; 12 of 12 go the right way. This met our marks.", "The HSE06 gap, against AlScN, AlBN, AlYN and ZnMgO films: 12% off on 13 values (mark 10%); the changes are 39% off; 7 of 8 go the right way. This missed our marks.", "The dopant's share past which rock salt is lower than wurtzite, against where it first appears in films: 33% off on 4 values (mark 25%). This missed our marks. It's 49% against 35 to 40% in AlScN, 37% against 58% in ZnMgO, and 19% against 30% in AlCrN.", "Other dopants weren't checked, nor the effects of vacancies or strain.", "VASP's r²SCAN+rVV10 differs by 1% on 7 energies (of 339 meV per formula unit on average).", "In undoped crystals, on 33 energies (of 350 meV per formula unit on average), the differences from the RPA are 3% for r²SCAN+rVV10, 5% for r²SCAN, 9% for PBEsol, 6% for LDA and 4% for HSE06.", "A doped cell's stress-free phases are searched twice, the second time harder. So a lower form may remain.", "Another quasi-random arrangement of the dopants changed 36 energies between phases by 5% on average, and 27 meV per formula unit at most."], "doubts": ["Some of these results are doubtful; see the notes after them."], "energy_over_the_wurtzite_phase_meV_per_formula_unit": {"layered hexagonal (held flat)": {"r²SCAN+rVV10": 316.0, "r²SCAN": 325.9, "PBEsol": 295.5, "LDA": 300.9, "HSE06": 330.9, "methods_agree_on_the_sign": "yes"}, "rock salt": {"r²SCAN+rVV10": 453.3, "PBEsol": 430.5, "LDA": 435.5, "HSE06": 515.1, "methods_agree_on_the_sign": "yes among these, but there is no value in r²SCAN"}, "zinc blende": {"r²SCAN+rVV10": 24.5, "r²SCAN": 24.5, "PBEsol": 21.2, "LDA": 21.0, "HSE06": 27.0, "methods_agree_on_the_sign": "yes"}}, "lowest_of_these": {"r²SCAN+rVV10": "wurtzite", "r²SCAN": "wurtzite", "PBEsol": "wurtzite", "LDA": "wurtzite", "HSE06": "wurtzite"}, "changes": {"from": "GaN, stress-free", "the layered hexagonal (held flat) phase's energy over the wurtzite phase's, in meV per formula unit": {"r²SCAN+rVV10": -174.2, "r²SCAN": -169.5, "PBEsol": -172.6, "LDA": -186.1, "HSE06": -158.8, "methods_agree_on_the_sign": "yes"}, "the rock salt phase's energy over the wurtzite phase's, in meV per formula unit": {"r²SCAN+rVV10": -438.0, "PBEsol": -430.0, "LDA": -445.1, "HSE06": -440.0, "methods_agree_on_the_sign": "yes among these, but there is no value in r²SCAN"}, "the zinc blende phase's energy over the wurtzite phase's, in meV per formula unit": {"r²SCAN+rVV10": 10.8, "r²SCAN": 10.5, "PBEsol": 9.6, "LDA": 10.2, "HSE06": 8.1, "methods_agree_on_the_sign": "yes"}, "the wurtzite phase's gap, in eV": {"r²SCAN+rVV10": -1.59, "r²SCAN": -1.58, "PBEsol": -1.45, "LDA": -1.56, "HSE06": -1.69, "methods_agree_on_the_sign": "yes"}, "the wurtzite phase's last filled and first empty levels, in eV": {"HSE06": [0.44, -1.25]}}, "phases": {"wurtzite": {"search": "PET-MAD relaxed 51 starts, of which 51 kept this phase, and r²SCAN+rVV10 refined 2.", "r²SCAN+rVV10": {"a_A": 3.329, "c_A": 5.351, "c_over_a": 1.607, "mean_u": 0.3806, "least_and_most_buckling_of_a_column_A": [0.35, 0.79], "volume_per_cation_site_A3": 25.68, "by_element": {"Ga": {"coordination": 3.9, "bond_A": 1.96, "bader_charge_e": 1.64}, "Ca": {"coordination": 4.0, "bond_A": 2.276, "bader_charge_e": 1.45}, "Sn": {"coordination": 3.9, "bond_A": 2.064, "bader_charge_e": 2.0}, "N": {"coordination": 3.6, "bond_A": 1.994, "bader_charge_e": -1.67}}}, "r²SCAN": {"a_A": 3.337, "c_A": 5.365}, "PBEsol": {"a_A": 3.332, "c_A": 5.359}, "LDA": {"a_A": 3.301, "c_A": 5.309}, "gap_eV": {"r²SCAN+rVV10": 0.78, "r²SCAN": 0.78, "PBEsol": 0.44, "LDA": 0.57, "HSE06": 1.57}}, "layered hexagonal (held flat)": {"r²SCAN+rVV10": {"a_A": 3.489, "c_A": 4.704, "c_over_a": 1.348, "mean_u": 0.5, "least_and_most_buckling_of_a_column_A": [0.0, 0.0], "volume_per_cation_site_A3": 24.79, "by_element": {"Ga": {"coordination": 3.7, "bond_A": 1.98, "bader_charge_e": 1.65}, "Ca": {"coordination": 4.7, "bond_A": 2.293, "bader_charge_e": 1.44}, "Sn": {"coordination": 4.5, "bond_A": 2.113, "bader_charge_e": 2.08}, "N": {"coordination": 3.7, "bond_A": 2.029, "bader_charge_e": -1.69}}}, "r²SCAN": {"a_A": 3.491, "c_A": 4.746}, "PBEsol": {"a_A": 3.497, "c_A": 4.698}, "LDA": {"a_A": 3.465, "c_A": 4.647}, "gap_eV": {"r²SCAN+rVV10": 0.81, "r²SCAN": 0.82, "PBEsol": 0.42, "LDA": 0.57, "HSE06": 1.57}, "last_filled_and_first_empty_levels'_shifts_from_the_wurtzite_phase_eV": {"HSE06": [0.07, 0.06]}}, "rock salt": {"search": "PET-MAD relaxed 27 starts, of which 0 kept this phase, and r²SCAN+rVV10 refined 2.", "r²SCAN+rVV10": {"a_A": 4.502, "volume_per_cation_site_A3": 22.81, "by_element": {"Ga": {"coordination": 4.1, "bond_A": 2.019, "bader_charge_e": 1.63}, "Sn": {"coordination": 5.6, "bond_A": 2.193, "bader_charge_e": 2.12}, "Ca": {"coordination": 5.6, "bond_A": 2.412, "bader_charge_e": 1.48}, "N": {"coordination": 4.0, "bond_A": 2.073, "bader_charge_e": -1.69}}}, "PBEsol": {"a_A": 4.506}, "LDA": {"a_A": 4.455}, "gap_eV": {"r²SCAN+rVV10": 1.35, "PBEsol": 0.93, "LDA": 1.15, "HSE06": 2.05}, "last_filled_and_first_empty_levels'_shifts_from_the_wurtzite_phase_eV": {"HSE06": [-0.3, 0.18]}}, "zinc blende": {"search": "PET-MAD relaxed 51 starts, of which 51 kept this phase, and r²SCAN+rVV10 refined 2.", "r²SCAN+rVV10": {"a_A": 4.684, "volume_per_cation_site_A3": 25.69, "by_element": {"Ga": {"coordination": 3.9, "bond_A": 1.961, "bader_charge_e": 1.62}, "Sn": {"coordination": 4.0, "bond_A": 2.069, "bader_charge_e": 1.97}, "Ca": {"coordination": 4.0, "bond_A": 2.267, "bader_charge_e": 1.45}, "N": {"coordination": 3.6, "bond_A": 1.997, "bader_charge_e": -1.65}}}, "r²SCAN": {"a_A": 4.696}, "PBEsol": {"a_A": 4.69}, "LDA": {"a_A": 4.645}, "gap_eV": {"r²SCAN+rVV10": 0.87, "r²SCAN": 0.87, "PBEsol": 0.52, "LDA": 0.64, "HSE06": 1.71}, "last_filled_and_first_empty_levels'_shifts_from_the_wurtzite_phase_eV": {"HSE06": [-0.16, -0.03]}}}, "r²SCAN+rVV10_structure_of_the_wurtzite_phase": {"cell_A": [[9.987, 0.0, 0.0], [0.0, 11.532, 0.0], [0.0, 0.0, 10.702]], "fractional_positions": {"Ga": "0.9940 0.0073 0.9951; 0.1674 0.2410 0.0002; 0.0022 0.1568 0.2480; 0.9950 0.0055 0.5024; 0.1564 0.2562 0.5030; 0.9959 0.1700 0.7474; 0.1599 0.4144 0.7455; 0.9904 0.6723 0.2609; 0.1589 0.9262 0.2545; 0.9942 0.4986 0.5133; 0.9908 0.6660 0.7430; 0.1596 0.9186 0.7475; 0.3291 0.1651 0.2587; 0.5047 0.4123 0.2565; 0.5069 0.2492 0.4975; 0.3342 0.4962 0.0118; 0.5047 0.7412 0.9939; 0.5128 0.9228 0.2606; 0.5183 0.7538 0.5044; 0.5059 0.9053 0.7441; 0.8354 0.2474 0.9910; 0.6705 0.1597 0.2576; 0.6734 0.9984 0.5046; 0.8342 0.2438 0.5037; 0.6695 0.1671 0.7380; 0.8336 0.4130 0.7436; 0.6614 0.4973 0.9968; 0.8339 0.9232 0.2608; 0.6757 0.5002 0.5071; 0.8318 0.7564 0.5096; 0.6739 0.6649 0.7448; 0.8401 0.9255 0.7461", "Ca": "0.1648 0.4033 0.2446; 0.3369 0.9940 0.0055; 0.3405 0.0018 0.4826; 0.3286 0.1573 0.7331; 0.5079 0.4150 0.7507; 0.3387 0.6834 0.7641; 0.6631 0.0057 0.9885; 0.8209 0.7591 0.9866", "Sn": "0.9973 0.4961 0.9921; 0.1553 0.7553 0.0014; 0.1575 0.7551 0.5037; 0.4995 0.2534 0.0059; 0.3373 0.6708 0.2375; 0.3298 0.4944 0.5040; 0.8335 0.4097 0.2530; 0.6738 0.6699 0.2548", "N": "0.9950 0.9972 0.1859; 0.1647 0.2184 0.1795; 0.9971 0.1676 0.4339; 0.1497 0.4213 0.4522; 0.0029 0.0089 0.6838; 0.1393 0.2609 0.6823; 0.0009 0.1725 0.9351; 0.1727 0.4111 0.9467; 0.9827 0.5170 0.1855; 0.1539 0.7551 0.2004; 0.9885 0.6599 0.4442; 0.1389 0.9153 0.4311; 0.9949 0.5008 0.6972; 0.1394 0.7569 0.6911; 0.0070 0.6585 0.9249; 0.1455 0.9169 0.9327; 0.3380 0.9957 0.2289; 0.5056 0.2474 0.2039; 0.3286 0.2021 0.4360; 0.5134 0.4211 0.4405; 0.3325 0.9622 0.6929; 0.5191 0.2385 0.6697; 0.3319 0.1801 0.9432; 0.4957 0.4238 0.9646; 0.3535 0.4990 0.1974; 0.5099 0.7598 0.1854; 0.3395 0.6733 0.4388; 0.5330 0.9029 0.4356; 0.3128 0.4989 0.6911; 0.5288 0.7488 0.6767; 0.3292 0.6619 0.9883; 0.5024 0.8853 0.9220; 0.6723 0.0018 0.2047; 0.8355 0.2419 0.1825; 0.6726 0.1655 0.4384; 0.8350 0.4120 0.4462; 0.6716 0.0005 0.6888; 0.8344 0.2501 0.6863; 0.6706 0.1936 0.9223; 0.8253 0.4126 0.9361; 0.6650 0.4967 0.1885; 0.8398 0.7603 0.2050; 0.6757 0.6615 0.4458; 0.8370 0.9182 0.4466; 0.6943 0.5094 0.6812; 0.8346 0.7554 0.6933; 0.6448 0.6460 0.9273; 0.8498 0.9358 0.9200"}}, "notes_on_the_results": {"doubts": ["In r²SCAN, the rock salt phase distorted past our own limit of 0.40 Å rms. It ended 0.42 Å rms from that lattice's sites."]}, "run_times": ["one phase's search with PET-MAD, and its r²SCAN+rVV10 relaxations in our DFT code, 6 runs (96 atoms): 114 to 548 s each on 8 vCPUs (AMD EPYC 9755, Intel Xeon).", "one route's r²SCAN+rVV10 relaxations and elastic bands in our DFT code, with starts and steps from PET-MAD (96 atoms): 1,057 s on 8 vCPUs (AMD EPYC 9755).", "r²SCAN+rVV10 single points in our DFT code, with a search for lower electronic states and Bader charges (96 atoms): 916 s on 8 vCPUs (AMD EPYC 9755).", "the phases, bands and saddle relaxed again in r²SCAN, in our DFT code, with steps from PET-MAD (96 atoms): 669 s on 8 vCPUs (AMD EPYC 9755).", "r²SCAN single points in our DFT code, with a search for lower electronic states (96 atoms): 163 s on 8 vCPUs (AMD EPYC 9755).", "the phases, bands and saddle relaxed again in PBEsol, in our DFT code, with steps from PET-MAD (96 atoms): 444 s on 8 vCPUs (AMD EPYC 9755).", "PBEsol single points in our DFT code, with a search for lower electronic states (96 atoms): 657 s on 8 vCPUs (AMD EPYC 9755).", "the phases, bands and saddle relaxed again in LDA, in our DFT code, with steps from PET-MAD (96 atoms): 602 s on 8 vCPUs (AMD EPYC 9755).", "LDA single points in our DFT code, with a search for lower electronic states (96 atoms): 774 s on 8 vCPUs (AMD EPYC 9755).", "HSE06 single points in our DFT code, with a search for lower electronic states (96 atoms): 153 s on one H100."]}